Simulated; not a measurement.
{"formula": "HoSeF", "space_group": "Pnma", "property": "effective masses", "method": {"name": "r²SCAN without spin–orbit coupling or phonons, as the bare bands' conductivity masses, averaged over each edge's carriers at 300 K", "program": "Our DFT code and BoltzTraP2 26.3.1", "known_error": "We have no test with 4f electrons in the core, and in our tests against HSE06 with spin–orbit coupling, r²SCAN's mean masses were 8% off for the electrons of 12 semiconductors and 13% off for the holes of nine, which were mostly too light."}, "notes": ["A carrier's mass is the harmonic mean over directions.", "The distance to the next band is the least at one k-point, among the states within 0.1 eV of the edge.", "Real 4f levels, which are left out, can lie within the gap, and then take the place of a band edge.", "Coordinates of k are in the reciprocal axes of the conventional cell.", "The remaining notes are on the crystal's structure and ground state.", "Ho is calculated as trivalent, with its 4f electrons held in the core, so their moment and levels are left out. Its PAW file is pslibrary's, regenerated with an added f projector that was set by agreement with VASP.", "The gap in r²SCAN is usually too narrow, but the 4f levels that are left out, above all Pr's and Tb's, can really lie inside a wide gap, and make the real one narrower still."], "caution": "The crystal's structure or ground state is in some doubt; see the notes after the results.", "values": {"electron_mass_mₑ": 1.5, "electron_masses_by_direction_mₑ": {"along a": 0.66, "along b": 2.0, "along c": 22}, "electron_density_of_states_mass_mₑ": 4.4, "effective_density_of_conduction_states_at_300_K_per_cm3": 2.3e+20, "conduction_bottom_at": "zone-boundary point k = (0, 0.5, 0.5)", "distance_to_the_next_conduction_band_eV": 0.0, "hole_mass_mₑ": 0.8, "hole_masses_by_direction_mₑ": {"along b": 0.38, "along a": 1.2, "along c": 3.2}, "hole_density_of_states_mass_mₑ": 1.1, "effective_density_of_valence_states_at_300_K_per_cm3": 2.8e+19, "valence_top_at": "Γ", "distance_to_the_next_valence_band_eV": 0.28}, "structure": {"cell": {"a": 9.878, "b": 4.067, "c": 6.273}, "sites": [["Ho", "4c", 0.0781, 0.25, 0.2326], ["Se", "4c", 0.3339, 0.25, 0.0343], ["F", "4c", 0.4673, 0.25, 0.5913]], "relaxed_in": "r²SCAN", "starting_structure": "a calculated one from the Materials Project"}, "ground_state": {"method": "r²SCAN", "program": "our DFT code", "energy_above_hull_meV_per_atom": 0, "magnetic_order_without_4f_moments": "none"}, "notes_on_the_results": {"notes": ["Two bands meet at the conduction bottom.", "The remaining notes are on the crystal's structure and ground state.", "Learned potentials relaxed some other structures of this formula and put them higher, and DFT didn't calculate them, so one may still be lower."]}, "run_times": {"this_property": ["Our DFT code, r²SCAN single point with band energies (12 atoms, 36 k-points, bands at 48 k-points): 17 s on 4 vCPUs (AMD EPYC).", "Our DFT code, r²SCAN single point with band energies, 5 runs (12 atoms, 36 k-points): from 10 s (bands at 110 k-points) to 14 s (bands at 320 k-points) on 16 vCPUs (AMD EPYC), summing to 58 s.", "BoltzTraP2, band interpolation and Boltzmann transport (12 atoms, 7 bands, 624 irreducible k-points): 23 s on 4 vCPUs (AMD EPYC).", "Together these used 18 vCPU-minutes."]}}